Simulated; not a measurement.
{"material": "amorphous WO₃", "defect": "Re in place of W", "method": "These results are calculated by density functional theory, in the hybrid HSE06 unless a key names another functional. The film is modelled by 6 periodic cells, with no surface, which were chosen from 7 for a low energy and a wide gap. First the learned potential PET-MAD-S 1.6 quenched them from the melt at about 70 K/ps, with springs to keep hot anions from pairing. r²SCAN then aged each by keeping whichever of over 100 local disturbances lowered it, and r²SCAN+rVV10 relaxed it to zero stress. Plain r²SCAN then relaxed its atoms once more. Each site is a random W atom of a cell. The film only relaxes about the defect, and isn't melted or annealed with it, so an impurity that was there during growth may be bonded otherwise. Our plane-wave PAW DFT code relaxed each charge at fixed volume and spin, first in r²SCAN (500 eV) from distorted starts and from the neighbouring charges' structures, and then in HSE06 (450 eV) from the best of those, at Γ. Spin–orbit coupling and zero-point motion are left out. Charged cells have Kumagai and Oba's correction, and vertical levels that of Gake et al., both in our own code, with the film's dielectric constants from perturbation theory in r²SCAN, at Γ in one to three of its cells.", "known_error": "In our tests, mostly on vacancies, H and main-group guests in oxides and nitrides, a site's thermodynamic level in HSE06 moved by 0.05 eV in VASP at the same structures (root mean square), by 0.2 in a cell four times as large, and by 0.2 with 60% more starts, which moved a mean of six sites by 0.1. Most hardly moved, and a few by 1 eV or more. Those starts moved HSE06's vertical levels by 0.4 eV, and formation energies in both HSE06 and r²SCAN by 0.2, apart from two sites in Si₃N₄. Where we compared them, HSE06's gaps of such cells lay from about 1.5 eV under measured ones (SiO₂ and AlN) to about 1 over (Nb₂O₅), so whether a level near an edge is in a real film's gap isn't settled.", "check_against_measurements": "In HSE06, eleven vertical levels in amorphous oxides were 0.9 eV from measured absorption, photoemission and detrapping energies (root mean square), which misses our bar of 0.6, though an absorption also has the attraction that these leave out. The error in a change was 1.2 eV, against 2.1 for predicting none. HSE06's thermodynamic levels in two silicate glasses failed against redox potentials in melts: under 80% of pairs were in order, and changes were worse than predicting none. A melt compensates each charge and these cells don't, and the errors follow the defect's charge, by about 1 eV for each unit.", "definitions": "A level is the Fermi level at which two relaxed charges are equal in energy, whatever barrier lies between them. A vertical level keeps the atoms of its first charge, and has no attraction between electron and hole. Each method's edges are its own highest filled and lowest empty levels of the same cell with nothing added. They can be tail states, and they and the film's own traps can lie on the miscoordinated atoms that a fast quench leaves. U is the level at which a charge gains an electron less that at which it loses one. It is given only at sites where every carrier is on or beside the defect, and the spin on the Re changes in both steps with no bond between anions made or broken, so its mean needn't be the difference of the mean levels. A carrier counts as spread if under about half of it lies in a sphere of 15 atoms' volume. So small a cell can't hold a shallow, hydrogen-like state. A state with no unpaired electron is spin-restricted. Each method has its own state of each charge, which is the lowest that it found, except that one with a spread carrier has to be 0.7 eV lower to count, and one with a carrier trapped elsewhere 0.5 eV. Charges that weren't tried can be lower, as the film itself can trap further carriers. A bond is any contact within 0.45 Å of the covalent radii's sum that no third atom bridges at over 80°. Formation energies have the Fermi level at the method's own valence edge, and exchange atoms with hcp Re and bcc W. They leave out what the glass itself gained, where undoing the defect shows a gain. If the Re held all the change, its formal valence would be the charge plus 6. An atom's spin or share is that in its Voronoi cell.", "charges_tried": ["+1", "0", "−1", "−2", "−3"], "site": "1 of 6", "place_angstrom": [4.63, 11.38, 8.18], "bonds_of_the_W_that_was_there_in_r2scan": "O at 1.73, O at 1.76, O at 1.88, O at 1.93, O at 2.23, O at 2.31 Å", "the_host_cells_atoms_by_number_of_bonds_in_r2scan": {"O": {"1": 15, "2": 64, "3": 2}, "W": {"4": 1, "5": 11, "6": 15}}, "structure_before_relaxing_made_from_the_r2scan_host": {"lattice_angstrom": [[7.698, -0.561, 0.898], [-0.561, 14.321, 0.004], [0.907, 0.011, 14.801]], "positions_angstrom": {"O1": [1.35, 9.5, 7.92], "O2": [3.73, 1.76, 2.95], "O3": [6.06, 6.35, 1.94], "O4": [3.58, 9.76, 12.14], "O5": [6.29, 10.19, 11.89], "O6": [10.1, 3.61, 9.81], "O7": [5.3, 1.0, 10.21], "O8": [7.81, 2.11, 10.06], "O9": [10.26, 9.09, 4.66], "O10": [-0.92, -0.09, 4.93], "O11": [8.85, 5.37, 15.01], "O12": [6.98, 7.35, 10.54], "O13": [1.47, 10.93, 5.85], "O14": [10.16, 1.88, 11.82], "O15": [6.04, 0.47, 13.98], "O16": [12.64, 7.96, 5.04], "O17": [3.41, 7.59, 2.33], "O18": [2.94, 11.73, 7.85], "O19": [9.33, 4.67, 7.25], "O20": [7.71, 2.51, 12.82], "O21": [6.68, 5.74, 7.9], "O22": [13.32, 10.51, 4.89], "O23": [8.38, 12.3, 5.19], "O24": [4.68, 11.65, 13.75], "O25": [2.79, 12.42, 12.19], "O26": [9.25, 10.91, 2.98], "O27": [7.54, -0.59, 10.08], "O28": [14.45, 11.84, 2.8], "O29": [15.32, 9.04, 5.65], "O30": [7.5, 1.92, 3.49], "O31": [13.77, 7.51, 7.34], "O32": [2.96, 8.09, 13.92], "O33": [8.05, 4.69, 2.91], "O34": [3.86, 0.63, 12.33], "O35": [0.86, 11.74, 9.44], "O36": [11.8, 11.4, 2.44], "O37": [4.53, 11.26, 10.05], "O38": [1.59, 0.71, 1.72], "O39": [5.66, 7.35, 14.58], "O40": [6.41, 5.96, 4.95], "O41": [5.16, 14.16, 3.34], "O42": [6.26, 4.53, 14.89], "O43": [10.97, 11.66, 4.98], "O44": [2.15, 10.61, 14.28], "O45": [1.21, 7.3, 3.85], "O46": [2.71, 8.28, 6.01], "O47": [2.48, 6.06, 0.59], "O48": [1.61, 8.01, 11.43], "O49": [3.02, 2.79, 6.29], "O50": [3.92, 9.3, 8.51], "O51": [3.57, -0.01, 6.26], "O52": [0.04, 13.15, 12.0], "O53": [5.75, 1.41, 7.74], "O54": [0.39, 8.53, 13.76], "O55": [9.5, 4.7, 12.18], "O56": [-0.97, 11.02, 7.58], "O57": [8.79, 0.45, 14.3], "O58": [4.68, 4.62, 6.33], "O59": [1.46, 1.26, 4.37], "O60": [5.32, 12.97, 8.17], "O61": [3.41, 4.15, 13.48], "O62": [2.15, 3.82, 3.98], "O63": [4.08, 6.82, 7.68], "O64": [5.48, 3.75, 3.25], "O65": [5.77, 1.68, 1.38], "O66": [7.61, 4.64, 10.55], "O67": [0.95, 3.47, 14.45], "O68": [15.32, 14.36, 8.68], "O69": [1.82, 7.13, 9.02], "O70": [3.18, 13.22, 14.75], "O71": [7.22, 6.05, 12.89], "O72": [12.82, 10.08, 7.37], "O73": [0.56, 13.01, 6.88], "O74": [9.86, 2.79, 2.2], "O75": [5.25, 1.82, 5.08], "O76": [3.35, 1.48, 8.54], "O77": [2.06, 13.84, 10.21], "O78": [3.59, 6.15, 4.65], "O79": [10.97, 9.08, 1.63], "O80": [5.22, 13.01, 11.88], "O81": [1.01, 10.56, 11.9], "W82": [2.88, 4.51, 5.45], "W83": [3.47, 1.08, 10.26], "W84": [5.54, 6.21, 6.75], "W85": [8.1, 6.28, 11.2], "W86": [1.76, 9.12, 12.82], "W87": [7.0, 0.78, 9.23], "W88": [1.99, 2.05, 2.68], "W89": [13.01, 11.81, 3.7], "W90": [3.36, 11.4, 15.31], "W91": [4.3, 1.49, 6.63], "W92": [13.62, 8.93, 6.13], "W93": [6.47, 5.24, 3.3], "W94": [7.61, 1.66, 14.37], "W95": [0.75, 11.34, 7.63], "W96": [2.8, 7.82, 4.11], "W97": [1.26, 12.29, 11.23], "W98": [5.77, 1.7, 3.2], "W99": [4.83, 11.04, 11.89], "W100": [2.71, 8.23, 7.85], "W101": [3.22, 7.78, 0.5], "W102": [7.18, 5.96, 14.72], "W103": [0.7, -0.03, 5.43], "W104": [4.22, 13.72, 13.23], "W105": [9.05, 3.36, 11.13], "W106": [2.44, 4.53, 14.81], "W107": [9.48, 10.79, 4.98], "Re108": [4.63, 11.38, 8.18]}}, "gap_in_hse06_ev": 3.86, "gap_in_r2scan_ev": 2.8, "levels": [{"charges": "+1/0", "above_valence_edge_in_hse06_ev": 3.03, "below_conduction_edge_in_hse06_ev": 0.83, "above_valence_edge_in_r2scan_ev": 2.42}, {"charges": "0/−1", "above_valence_edge_in_hse06_ev": 3.56, "below_conduction_edge_in_hse06_ev": 0.29, "above_valence_edge_in_r2scan_ev": 2.83}, {"charges": "−1/−2", "above_valence_edge_in_hse06_ev": 3.74, "below_conduction_edge_in_hse06_ev": 0.12, "above_valence_edge_in_r2scan_ev": 2.74, "notes_on_hse06": ["Here a carrier lies mainly on the film's atoms beyond the defect's first neighbours at charge −2, in a trap that the film has anyway or that the defect made."]}, {"charges": "−2/−3", "above_valence_edge_in_hse06_ev": 3.84, "below_conduction_edge_in_hse06_ev": 0.01, "above_valence_edge_in_r2scan_ev": 3.05, "notes_on_hse06": ["Here a carrier lies mainly on the film's atoms beyond the defect's first neighbours at charge −2 and −3, in a trap that the film has anyway or that the defect made."]}], "vertical_levels": [{"from_charge": "0", "to_charge": "+1", "above_valence_edge_in_hse06_ev": 1.81, "below_conduction_edge_in_hse06_ev": 2.04}, {"from_charge": "−1", "to_charge": "0", "above_valence_edge_in_hse06_ev": 2.66, "below_conduction_edge_in_hse06_ev": 1.2}], "u_by_charge_in_hse06_ev": {"0": 0.54}, "states_in_hse06": [{"charge": "+1", "unpaired_electrons": 0, "lowest_of_the_charges_tried_at_fermi_levels": "below 3.03 eV", "formation_energy_in_r2scan_ev": 0.46, "correction_included_in_hse06_ev": 0.06, "bonds_of_the_added_Re": "O at 1.67, O at 1.69, O at 1.82, O at 1.85, O at 2.12, O at 2.29 Å", "unpaired_electrons_tried_in_either_method": [0], "starts": {"HSE06": 1, "r²SCAN": 9}, "largest_force_ev_per_angstrom": 0.028, "relaxed_positions_of_atoms_that_moved_over_0.15_angstrom": {"O2": [3.75, 2.01, 3.03], "O6": [10.2, 3.72, 9.9], "O7": [5.38, 1.25, 10.26], "O8": [7.98, 2.15, 10.09], "O17": [3.1, 7.58, 2.32], "O22": [13.2, 10.51, 5.0], "O27": [7.37, -0.52, 9.95], "O28": [14.43, 11.82, 2.96], "O38": [1.75, 0.71, 1.71], "O39": [5.68, 7.44, 14.72], "O45": [1.05, 7.36, 4.06], "O52": [0.13, 13.21, 11.9], "O56": [-1.02, 10.87, 7.66], "O60": [5.42, 12.72, 7.98], "O61": [3.28, 4.06, 13.48], "O72": [12.79, 9.93, 7.43], "O77": [2.19, 13.92, 10.2], "O78": [3.44, 6.15, 4.67], "W87": [7.05, 0.95, 9.2]}}, {"charge": "0", "unpaired_electrons": 1, "carriers": "on or beside the defect", "lowest_of_the_charges_tried_at_fermi_levels": "above 3.03 eV and below 3.56 eV", "formation_energy_in_r2scan_ev": 2.88, "bonds_of_the_added_Re": "O at 1.66, O at 1.77, O at 1.89, O at 1.96, O at 2.04, O at 2.36 Å", "atoms_with_most_spin": [{"atom": "Re108", "spin": 0.62}, {"atom": "O56", "spin": 0.14, "from_the_added_atom_angstrom": 1.8, "bonds": "Re at 1.77, W at 2.24 Å"}], "other_minima": [{"uncorrected_energy_over_this_in_hse06_ev": 0.37, "unpaired_electrons": 1}], "unpaired_electrons_tried_in_either_method": [1], "starts": {"HSE06": 2, "r²SCAN": 11}, "largest_force_ev_per_angstrom": 0.023, "relaxed_positions_of_atoms_that_moved_over_0.15_angstrom": {"O2": [3.75, 1.98, 3.03], "O7": [5.34, 1.24, 10.23], "O17": [3.26, 7.55, 2.28], "O27": [7.3, -0.55, 9.89], "O35": [0.74, 11.85, 9.49], "O50": [3.87, 9.42, 8.44], "O60": [5.18, 12.71, 7.95], "O61": [3.3, 4.04, 13.49], "O72": [12.86, 9.93, 7.28], "W87": [7.01, 0.94, 9.17], "W95": [1.14, 11.43, 7.69], "Re108": [5.05, 11.08, 8.24]}}, {"charge": "−1", "unpaired_electrons": 0, "carriers": "on or beside the defect", "lowest_of_the_charges_tried_at_fermi_levels": "above 3.56 eV and below 3.74 eV", "formation_energy_in_r2scan_ev": 5.71, "correction_included_in_hse06_ev": 0.04, "bonds_of_the_added_Re": "O at 1.65, O at 1.89, O at 1.93, O at 1.98, O at 2.12, O at 2.25 Å", "other_minima": [{"uncorrected_energy_over_this_in_hse06_ev": 0.01, "unpaired_electrons": 2, "carriers": "some trapped elsewhere in the film"}, {"uncorrected_energy_over_this_in_hse06_ev": 0.24, "unpaired_electrons": 2}], "unpaired_electrons_tried_in_either_method": [0, 2], "starts": {"HSE06": 3, "r²SCAN": 19}, "largest_force_ev_per_angstrom": 0.038, "relaxed_positions_of_atoms_that_moved_over_0.15_angstrom": {"O2": [3.75, 1.99, 3.03], "O5": [6.25, 10.02, 12.04], "O7": [5.38, 1.28, 10.23], "O8": [7.99, 2.09, 10.14], "O17": [3.23, 7.55, 2.28], "O18": [2.76, 11.54, 7.96], "O22": [13.31, 10.41, 4.77], "O25": [2.92, 12.42, 12.1], "O27": [7.28, -0.56, 9.83], "O31": [13.85, 7.41, 7.24], "O35": [0.71, 11.87, 9.53], "O37": [4.71, 11.2, 10.12], "O52": [0.16, 13.25, 12.02], "O60": [5.02, 12.76, 7.95], "O61": [3.28, 4.04, 13.48], "O72": [12.85, 9.89, 7.26], "O80": [5.36, 12.94, 11.94], "W87": [7.04, 0.96, 9.16], "W95": [0.99, 11.44, 7.69], "Re108": [4.95, 11.14, 8.21]}}, {"charge": "−2", "unpaired_electrons": 1, "carriers": "some trapped elsewhere in the film", "lowest_of_the_charges_tried_at_fermi_levels": "above 3.74 eV and below 3.84 eV", "formation_energy_in_r2scan_ev": 8.44, "correction_included_in_hse06_ev": 0.2, "bonds_of_the_added_Re": "O at 1.65, O at 1.90, O at 1.93, O at 1.98, O at 2.11, O at 2.25 Å", "atoms_with_most_spin": [{"atom": "W96", "spin": 0.33, "from_the_added_atom_angstrom": 5.7, "bonds": "O at 1.68, O at 1.89, O at 1.91, O at 1.96, O at 1.98, O at 2.23 Å"}, {"atom": "W107", "spin": 0.15, "from_the_added_atom_angstrom": 5.2, "bonds": "O at 1.73, O at 1.84, O at 1.84, O at 1.95, O at 1.98, O at 2.23 Å"}, {"atom": "W101", "spin": 0.14, "from_the_added_atom_angstrom": 7.9, "bonds": "O at 1.75, O at 1.81, O at 1.83, O at 1.89, O at 1.89 Å"}], "other_minima": [{"uncorrected_energy_over_this_in_hse06_ev": 0.09, "unpaired_electrons": 1}, {"uncorrected_energy_over_this_in_hse06_ev": 0.09, "unpaired_electrons": 3}, {"uncorrected_energy_over_this_in_hse06_ev": 0.42, "unpaired_electrons": 3}], "unpaired_electrons_tried_in_either_method": [1, 3], "starts": {"HSE06": 4, "r²SCAN": 18}, "largest_force_ev_per_angstrom": 0.031, "relaxed_positions_of_atoms_that_moved_over_0.15_angstrom": {"O2": [3.76, 1.97, 3.02], "O5": [6.25, 10.02, 12.04], "O7": [5.39, 1.31, 10.22], "O8": [8.0, 2.08, 10.15], "O17": [3.14, 7.58, 2.27], "O18": [2.76, 11.5, 7.9], "O22": [13.27, 10.38, 4.76], "O25": [2.94, 12.41, 12.06], "O27": [7.24, -0.56, 9.8], "O31": [13.84, 7.38, 7.23], "O35": [0.75, 11.87, 9.5], "O37": [4.72, 11.19, 10.11], "O40": [6.35, 5.83, 4.94], "O45": [1.1, 7.38, 4.0], "O47": [2.5, 6.01, 0.42], "O52": [0.18, 13.26, 11.96], "O60": [5.01, 12.74, 7.92], "O61": [3.25, 4.0, 13.48], "O65": [5.77, 1.53, 1.42], "O67": [0.8, 3.52, 14.53], "O72": [12.86, 9.87, 7.24], "O77": [2.21, 13.92, 10.18], "O80": [5.37, 12.94, 11.94], "W87": [7.06, 0.97, 9.13], "W92": [13.64, 8.79, 6.03], "W95": [1.0, 11.43, 7.6], "Re108": [4.96, 11.11, 8.19]}}, {"charge": "−3", "unpaired_electrons": 2, "carriers": "some trapped elsewhere in the film", "lowest_of_the_charges_tried_at_fermi_levels": "above 3.84 eV", "formation_energy_in_r2scan_ev": 11.49, "correction_included_in_hse06_ev": 0.44, "bonds_of_the_added_Re": "O at 1.65, O at 1.91, O at 1.93, O at 1.97, O at 2.12, O at 2.23 Å", "atoms_with_most_spin": [{"atom": "W88", "spin": 0.49, "from_the_added_atom_angstrom": 7.7, "bonds": "O at 1.68, O at 1.95, O at 1.98, O at 2.01, O at 2.05, O at 2.24 Å"}, {"atom": "W96", "spin": 0.34, "from_the_added_atom_angstrom": 5.7, "bonds": "O at 1.68, O at 1.89, O at 1.91, O at 1.96, O at 1.98, O at 2.23 Å"}, {"atom": "W98", "spin": 0.26, "from_the_added_atom_angstrom": 7.0, "bonds": "O at 1.80, O at 1.87, O at 1.89, O at 1.93, O at 2.05, O at 2.08 Å"}, {"atom": "W107", "spin": 0.16, "from_the_added_atom_angstrom": 5.3, "bonds": "O at 1.72, O at 1.84, O at 1.85, O at 1.93, O at 1.98, O at 2.23 Å"}], "other_minima": [{"uncorrected_energy_over_this_in_hse06_ev": 0.0, "unpaired_electrons": 4}, {"uncorrected_energy_over_this_in_hse06_ev": 0.19, "unpaired_electrons": 2}, {"uncorrected_energy_over_this_in_hse06_ev": 0.26, "unpaired_electrons": 0}, {"uncorrected_energy_over_this_in_hse06_ev": 0.37, "unpaired_electrons": 4}, {"uncorrected_energy_over_this_in_hse06_ev": 0.71, "unpaired_electrons": 4}], "unpaired_electrons_tried_in_either_method": [0, 2, 4], "starts": {"HSE06": 9, "r²SCAN": 25}, "largest_force_ev_per_angstrom": 0.043, "relaxed_positions_of_atoms_that_moved_over_0.15_angstrom": {"O2": [3.75, 2.05, 3.08], "O5": [6.26, 10.03, 12.03], "O6": [10.18, 3.68, 9.93], "O7": [5.4, 1.32, 10.27], "O8": [8.02, 2.08, 10.16], "O14": [10.28, 1.95, 11.9], "O16": [12.52, 7.88, 4.94], "O17": [3.08, 7.54, 2.28], "O18": [2.78, 11.48, 7.89], "O25": [2.96, 12.41, 12.07], "O27": [7.23, -0.57, 9.82], "O28": [14.37, 12.0, 2.9], "O29": [15.28, 8.97, 5.5], "O31": [13.77, 7.38, 7.18], "O33": [8.19, 4.81, 2.89], "O35": [0.77, 11.87, 9.5], "O37": [4.72, 11.21, 10.1], "O38": [1.76, 0.69, 1.72], "O39": [5.72, 7.49, 14.74], "O40": [6.35, 5.8, 4.94], "O41": [4.95, 14.16, 3.4], "O42": [6.19, 4.7, 14.87], "O45": [1.07, 7.36, 4.04], "O47": [2.57, 6.01, 0.35], "O51": [3.7, 0.06, 6.32], "O52": [0.19, 13.26, 11.96], "O57": [8.93, 0.51, 14.38], "O60": [5.04, 12.74, 7.9], "O61": [3.28, 3.98, 13.4], "O62": [1.99, 3.83, 4.04], "O64": [5.63, 3.77, 3.07], "O65": [5.78, 1.53, 1.35], "O72": [12.84, 9.86, 7.26], "O76": [3.44, 1.59, 8.59], "O77": [2.22, 13.93, 10.19], "O80": [5.38, 12.93, 11.94], "W83": [3.6, 1.19, 10.29], "W87": [7.07, 0.96, 9.15], "W88": [1.78, 2.08, 2.66], "W92": [13.59, 8.81, 6.0], "W95": [1.0, 11.44, 7.59], "W98": [5.61, 1.69, 3.14], "Re108": [4.95, 11.12, 8.19]}}]}